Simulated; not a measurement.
{"material": "amorphous Sb₃₀Ge₂₆Se₄₄", "nominal_atomic_percent": {"Ge": 26.0, "Sb": 30.0, "Se": 44.0}, "how_its_cells_were_made": "A learned potential (a NEP) cooled 6 melts of about 100 atoms (starting temperature 1200 K) at 0.7 K/ps, under 0.3 GPa, and another, PET-MAD, annealed them. VASP, in r²SCAN+rVV10 without spin, then relaxed each glass's atoms and volume at 0 K. The melts were cooled under a load, which was chosen to bring six trial glasses near their measured densities. So fast a quench leaves more disorder than a real glass has, and the composition may really crystallise or unmix.", "cell": "Number 3 of 6. One cell's values scatter about the glass's.", "atoms_in_the_cell": {"Ge": 26, "Sb": 30, "Se": 44}, "structure": {"method": "A learned potential's quench, last relaxed in r²SCAN+rVV10 by our DFT code.", "cubic_cell_side_angstrom": 14.27, "positions_angstrom": {"Ge": [[1.29, 1.46, 5.69], [11.18, 14.21, 2.57], [13.47, 12.6, 9.77], [8.97, 6.66, 8.86], [3.6, 4.07, 11.86], [9.13, 0.84, 3.78], [12.17, 5.02, 7.53], [12.74, 12.45, 7.4], [8.72, 1.49, 11.98], [1.25, 10.52, 2.8], [2.18, 3.84, 13.98], [3.62, 10.58, 6.14], [8.42, 11.75, 0.54], [14.19, 7.41, 5.01], [11.66, 13.83, 12.89], [13.3, 1.92, 6.44], [1.14, 7.13, 1.36], [5.18, 7.3, 9.08], [4.85, 6.25, 11.29], [11.72, 8.72, 8.67], [10.01, 13.65, 0.45], [10.29, 3.05, 0.82], [4.03, 3.48, 7.92], [0.04, 12.45, 3.78], [10.63, 7.08, 3.03], [3.1, 0.65, 12.79]], "Sb": [[11.21, 1.13, 9.15], [10.77, 6.49, 13.9], [6.69, 9.11, 13.74], [7.28, 3.55, 11.04], [6.77, 3.41, 2.26], [5.68, 9.85, 9.73], [4.67, 6.93, 3.85], [5.84, 0.52, 5.23], [1.57, 6.91, 10.22], [13.82, 8.94, 11.25], [8.11, 10.29, 8.28], [2.16, 8.83, 4.65], [11.42, 11.72, 11.26], [0.64, 1.78, 12.48], [6.93, 11.94, 6.2], [9.32, 12.69, 9.47], [1.23, 0.53, 3.17], [7.46, 10.29, 2.63], [3.34, 4.36, 3.5], [2.41, 13.81, 7.21], [7.07, 6.3, 2.28], [1.08, 0.27, 10.01], [6.08, 12.96, 14.16], [9.43, 3.12, 7.87], [11.32, 2.01, 11.89], [13.72, 9.22, 1.23], [3.15, 10.7, 0.93], [13.16, 1.64, 1.88], [14.02, 13.89, 14.2], [3.78, 7.78, 1.17]], "Se": [[4.48, 0.97, 7.88], [9.64, 8.46, 10.24], [5.72, 3.37, 4.65], [9.7, 4.72, 10.09], [12.05, 12.06, 3.01], [7.75, 13.65, 11.41], [9.27, 3.23, 3.21], [10.5, 7.04, 7.06], [8.45, 0.8, 6.08], [11.78, 0.05, 6.18], [12.14, 8.49, 4.26], [3.48, 0.14, 0.74], [3.9, 11.21, 8.45], [7.08, 0.14, 2.83], [3.47, 12.71, 4.96], [8.86, 4.7, 13.89], [2.92, 13.1, 11.28], [0.62, 5.75, 3.35], [0.28, 11.7, 6.06], [5.24, 11.02, 12.67], [8.72, 6.56, 4.32], [5.23, 11.83, 2.24], [11.01, 10.8, 7.29], [8.82, 11.52, 4.48], [12.18, 3.71, 5.37], [11.88, 5.44, 1.75], [6.97, 7.06, 12.15], [13.43, 2.48, 8.79], [14.11, 6.52, 7.19], [2.42, 3.49, 9.88], [0.65, 10.18, 13.33], [6.9, 6.23, 7.75], [8.97, 10.24, 13.03], [3.21, 7.87, 11.97], [4.19, 4.68, 0.97], [0.54, 5.71, 13.83], [5.75, 9.7, 5.51], [5.08, 2.21, 12.32], [9.93, 8.42, 1.2], [8.46, 1.26, 0.11], [0.56, 10.6, 9.57], [3.07, 7.26, 7.98], [7.25, 2.16, 8.85], [2.11, 3.61, 6.27]]}}, "density": {"method": "The volume that VASP's r²SCAN+rVV10 gave after the learned potential's quench.", "known_error": "It was about 4% under the measured density in 32 chalcogenide glasses and films.", "g_per_cm3": 5.15}, "thermal_conductivity": {"method": "Calculated by the harmonic theory of Allen and Feldman, in r²SCAN+rVV10 without spin, by our plane-wave PAW DFT code. That relaxed the cell's atoms again at its volume, to 0.003 eV/Å, and found its force constants by perturbation theory, at 300 eV and Γ. They were interpolated to 4×4×4 wavevectors, with the long-ranged forces of the Born charges. A mode's diffusivity sums its couplings to the others by the heat flux, and we gave that sum's delta function a Gaussian's standard deviation of 0.38 meV, which is four spacings of the lower half of the modes. The modes have Bose–Einstein statistics, and the structure is frozen at every temperature. Anharmonicity, the long free paths of sound waves, any electrons' heat and a film's interfaces are left out.", "known_error": "It usually reads low, and it failed its check on changes. For about 35 chalcogenide glasses and films at room temperature, it gave a median of about 0.75 of the measured value, and 0.6 to 1.15 for eight in ten. Most bulk selenides read about 0.7, as did Ge₂Sb₂Te₅, the best-measured film, while one laboratory's films and two Te-rich glasses mostly read high. It followed the changes among bulk Ge–Ga–Se glasses, but among like tellurides it did worse than assuming none. Other temperatures are unchecked, and many such glasses soften or crystallise below 600 K.", "at_300_k_w_per_m_k": 0.175, "along_x_y_and_z_at_300_k_w_per_m_k": [0.199, 0.165, 0.161], "by_temperature_w_per_m_k": {"100 K": 0.159, "150 K": 0.168, "200 K": 0.172, "250 K": 0.174, "300 K": 0.175, "400 K": 0.176, "500 K": 0.177, "600 K": 0.177}}, "dielectric_response": {"method": "Perturbation theory in r²SCAN+rVV10 by our DFT code, on one shifted k-point, with the ions' part from the harmonic modes at Γ. One soft mode can dominate that part in a cell.", "known_error": "These weren't checked against measurements, and defect levels in a quenched cell's gap can inflate them. In 99 chalcogenide cells the electronic constant was a median 6% above that of a method in VASP, and the static one 9%. In this cell, the program warned that the k-points may be too few for this response.", "electronic_dielectric_constant": 15.0, "static_dielectric_constant": 32.8, "mean_born_charges_e": {"Ge": 1.86, "Sb": 1.57, "Se": -2.17}}, "run_times": ["r²SCAN+rVV10 relaxation, perturbation theory with a field and Allen–Feldman sums in our DFT code (100 atoms): 1,089 s on 16 vCPUs (AMD EPYC)."]}